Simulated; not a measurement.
{"formula": "Ba2WN3", "space_group": "P-1", "property": "lattice thermal conductivity", "of": {"temperature_K": 600}, "method": {"name": "the phonons' Boltzmann equation with three-phonon, four-phonon and isotope scattering, and wave-like tunnelling between branches, on forces from r²SCAN", "program": "The DFT code, phono3py 4.13 and FourPhonon 1.3, with our own scripts for the force constants", "known_error": "In our test of r²SCAN near 300 K on 7 crystals with such strongly damped phonons, it was typically a factor of 1.4 from the measured value, and mostly too low."}, "notes": ["The crystal is taken as perfectly ordered, and any mixing of its elements on one kind of site, as in a solid solution, would usually lower the conductivity, and greatly if their masses differ widely.", "The conductivity is a mean over directions, for the perfect lattice as it is at 0 K, whether or not that survives to this temperature.", "The force constants were fitted to the forces in 142 randomly displaced supercells, with Born charges found by perturbation theory with r²SCAN.", "The strongest bonds set the cubic forces' share, which says little of a loosely held atom.", "The carriers' medians are weighted by the heat that each mode carries, and that of the free path needn't be the product of the other two. These medians follow whichever modes still carry the heat, so more scattering can raise them.", "Branches are counted from the lowest at each wavevector.", "The phonons' mesh has 729 wavevectors, and a listed mode's share of the heat is that of all its equivalent wavevectors together. The modes nearest Γ also stand for the longer waves that the mesh misses, so their shares, and those of the lowest frequencies, depend on the mesh.", "Tunnelling between branches is in the conductivity, and is left out of the shares of the heat and of the medians.", "An element's sites are numbered in the order in which the structure lists them.", "Wavevectors q are in the reciprocal axes of the conventional cell.", "The values leave out spin–orbit coupling."], "caution": "Some of these results are doubtful; see the notes after them.", "values": {"conductivity_W_per_m_K": 1.4, "conductivity_by_axis_W_per_m_K": {"a": 1.2, "b": 1.3, "c": 1.5}, "principal_conductivities_W_per_m_K": [1.2, 1.5, 1.7], "isotopically_pure_conductivity_W_per_m_K": 1.4, "conductivity_in_100_nm_grains_W_per_m_K": 1.2, "conductivity_by_axis_within_one_100_nm_grain_W_per_m_K": {"a": 1.1, "b": 1.1, "c": 1.3}, "frequency_below_which_heat_is_carried_in_100_nm_grains_cm-1": {"50%": 49, "90%": 145}, "percent_of_heat_by_the_lowest_three_branches_in_100_nm_grains": 65, "lattice_thermal_diffusivity_mm2_per_s": 0.73, "isochoric_heat_capacity_MJ_per_m3_K": 1.98, "heat_carriers": {"median_free_path_nm": 12, "median_speed_km_per_s": 2.1, "median_lifetime_ps": 5.2, "percent_of_heat_capacity_that_carries_half_the_heat": 0.92}, "frequency_below_which_heat_is_carried_cm-1": {"50%": 44, "90%": 130}, "percent_of_heat_by_frequency_cm-1": {"0 to 50": 59, "50 to 100": 26, "100 to 150": 7, "150 to 200": 1, "200 to 250": 1, "250 to 300": 1, "300 to 350": 0, "over 350": 5}, "percent_of_heat_by_branch": {"1": 20, "2": 26, "3": 25, "4": 3, "5": 2, "6": 2, "7 to 36": 21}, "modes_that_carry_the_most_heat": [{"branch": 3, "at": "q = (0, 1/9, 0)", "equivalent_wavevectors": 2, "frequency_cm-1": 29, "speed_km_per_s": 4.4, "lifetime_ps": 15, "percent_of_heat": 2.2}, {"branch": 3, "at": "q = (1/9, 0, 0)", "equivalent_wavevectors": 2, "frequency_cm-1": 28, "speed_km_per_s": 3.9, "lifetime_ps": 18, "percent_of_heat": 2.1}, {"branch": 3, "at": "q = (0, 0, 1/9)", "equivalent_wavevectors": 2, "frequency_cm-1": 25, "speed_km_per_s": 4.5, "lifetime_ps": 14, "percent_of_heat": 1.9}, {"branch": 3, "at": "q = (1/9, 0, 1/9)", "equivalent_wavevectors": 2, "frequency_cm-1": 30, "speed_km_per_s": 3.9, "lifetime_ps": 18, "percent_of_heat": 1.9}, {"branch": 2, "at": "q = (1/9, 0, 0)", "equivalent_wavevectors": 2, "frequency_cm-1": 16, "speed_km_per_s": 2.5, "lifetime_ps": 36, "percent_of_heat": 1.7}, {"branch": 2, "at": "q = (0, 0, 1/9)", "equivalent_wavevectors": 2, "frequency_cm-1": 12, "speed_km_per_s": 2.3, "lifetime_ps": 40, "percent_of_heat": 1.4}, {"branch": 1, "at": "q = (0, 1/9, 0)", "equivalent_wavevectors": 2, "frequency_cm-1": 12, "speed_km_per_s": 2.0, "lifetime_ps": 42, "percent_of_heat": 1.3}, {"branch": 3, "at": "q = (1/9, 1/9, 1/9)", "equivalent_wavevectors": 2, "frequency_cm-1": 28, "speed_km_per_s": 3.7, "lifetime_ps": 12, "percent_of_heat": 1.3}], "heat_capacity_weighted_anharmonic_linewidth_percent_of_frequency": 5.1, "cubic_forces_at_classical_thermal_displacements_percent_of_harmonic": 22, "four_phonon_percent_of_heat_carrying_phonons_scattering": 13, "tunnelling_percent_of_conductivity": 19}, "structure": {"cell": {"a": 6.198, "b": 6.434, "c": 7.248, "alpha": 72.55, "beta": 68, "gamma": 63.55}, "sites": [["Ba", "2i", 0.0787, 0.192, 0.1799], ["Ba", "2i", 0.3423, 0.57, 0.292], ["W", "2i", 0.3552, 0.0601, 0.6888], ["N", "2i", 0.1132, 0.3509, 0.75], ["N", "2i", 0.3178, 0.915, 0.496], ["N", "2i", 0.4099, 0.8373, 0.9103]], "relaxed_in": "r²SCAN", "starting_structure": "a guess, made by putting other elements into a known structure and scaling its cell"}, "ground_state": {"method": "r²SCAN", "program": "dft", "energy_above_hull_meV_per_atom": 1, "magnetic_order": "none"}, "notes_on_the_results": {"notes": ["The direction of the lowest principal value lies 28° from a.", "The conductivity would be 14% higher without four-phonon scattering, and unchanged in the relaxation-time approximation.", "Our own correction for the longest sound waves, which phono3py's mesh samples poorly, gives 11% of the conductivity.", "The grains' walls are taken to scatter every phonon. The conductivity in grains includes 0.27 W/(m K) of tunnelling, which was calculated again with the walls' scattering added to the modes' widths. The values by axis within one grain include tunnelling.", "Tunnelling isn't calculated again for the mean values without four-phonon scattering and with one isotope of each element, but is held at 0.27 W/(m K).", "By the fitted force constants, the lowest optical mode at Γ is 67 cm⁻¹, with 85% of its kinetic energy on Ba (62% on Ba2 and 23% on Ba1) and 11% on W; and the lowest mode of the waves that double the cell, at q = (1/2, 0, 1/2), is 44 cm⁻¹, with 84% of its kinetic energy on Ba (76% on Ba2) and 11% on N. A mode can be low because its atoms are heavy, so these shares needn't show which atom is held most loosely.", "At 600 K its phonons are strongly damped. Heat then also shifts their frequencies, which is left out, and can change the value by a third or more.", "A separate calculation of its harmonic spectrum, by frozen waves, found no imaginary mode at its own wavevectors.", "The remaining notes are on the crystal's structure and ground state.", "At its size, the gap in r²SCAN is typically 20 to 40% too narrow, by our tests, and can be under half the real one."]}, "run_times": {"this_property": ["Drawing of randomly displaced supercells: 2 s on 4 vCPUs (AMD EPYC).", "r²SCAN single point, 136 runs: from 6 s (36 atoms, 12 k-points) to 30 s (60 atoms, 9 k-points) on 16 vCPUs (AMD EPYC), summing to 28 min.", "r²SCAN single point, 10 runs (36 atoms): from 19 s to 28 s (both of those: 9 k-points) on 4 vCPUs, summing to 4.0 min.", "r²SCAN DFPT permittivity and Born charges with their ground state (12 atoms, 100 k-points, further k-points of its own for the field's response): 32 s on 16 vCPUs (AMD EPYC).", "phono3py and FourPhonon, phonon Boltzmann transport with three-phonon scattering and randomly sampled four-phonon processes, after a fit of force constants to given forces (12 atoms, 729 three-phonon q-points): 7.3 min on 16 vCPUs (AMD EPYC).", "Together these used 9.7 vCPU-hours."]}}